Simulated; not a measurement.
{"formula": "CaLaRh5As2", "space_group": "P4/mmm", "property": "Bader charges", "method": {"name": "r²SCAN, with Bader's analysis of the density", "program": "our DFT code", "known_error": "In our tests on over 100 crystals, our DFT code's and VASP's mean charges of an element differed by 0.01 e in the median, and by about 0.3 e at most, in perchlorates, where our DFT code's match a calculation with all the electrons."}, "notes": ["A Bader charge is not an oxidation state: in a salt it's usually smaller, and in an alloy it also counts how the atoms share the space.", "Our own script averages the atoms' charges, and gives any maximum of the density on a bond between two like atoms of a non-metal or metalloid to those atoms.", "Electrons between the atoms, as in an electride, count as an atom's unless the density has a maximum there."], "values": {"mean_charges_e": {"Ca": 1.46, "La": 1.4, "Rh": -0.51, "As": -0.17}, "mean_basin_volumes_Å3": {"Ca": 13.2, "La": 18.0, "Rh": 18.8, "As": 17.7}}, "structure": {"cell": {"a": 4.2, "c": 9.089}, "sites": [["Ca", "1a", 0, 0, 0], ["La", "1b", 0, 0, 0.5], ["Rh", "1d", 0.5, 0.5, 0.5], ["Rh", "4i", 0, 0.5, 0.2651], ["As", "2h", 0.5, 0.5, 0.1461]], "relaxed_in": "r²SCAN", "starting_structure": "a calculated one from the Alexandria database"}, "ground_state": {"method": "r²SCAN", "program": "our DFT code", "energy_above_hull_meV_per_atom": 58, "magnetic_order": "none"}, "run_times": {"this_property": ["Our DFT code, r²SCAN single point with Bader charges (9 atoms, 576 k-points): 32 s on 4 vCPUs (AMD EPYC)."]}}